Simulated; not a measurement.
{"formula": "V2MoO8", "space_group": "C2/m", "property": "vacancy", "of": {"defect": "Mo vacancy", "charge": 0}, "method": {"name": "r²SCAN supercell, relaxed in a fixed cell", "program": "dft", "known_error": "In 25 pure metals the vacancy's energy was 0.3 eV from the measured one on average and up to 1.1 eV off, and five vacancies other than O's in compounds with a gap were 0.2 to 1.1 eV too low; no alloy or metallic compound was checked, and of magnetic compounds only two oxides, whose O vacancies were 0.3 and 0.9 eV too high."}, "notes": ["Only the neutral defect was calculated, though in a crystal with a gap a charged one may cost less.", "The remaining notes are on the crystal's structure and ground state.", "A real form can lie above another if it is made at high pressure or temperature. DFT can also misrank two forms, as r²SCAN puts rutile above anatase, and hcp Co above bcc."], "caution": "The crystal's structure or ground state is in some doubt; see the notes after the results.", "structure": {"cell": {"a": 19.188, "b": 3.71, "c": 3.857, "beta": 90.21}, "sites": [["V", "4i", 0.1896, 0, 0.0909], ["Mo", "2a", 0, 0, 0], ["O", "2b", 0, 0.5, 0], ["O", "2c", 0, 0, 0.5], ["O", "4i", 0.0987, 0, 0.0044], ["O", "4i", 0.189, 0, 0.5025], ["O", "4i", 0.2913, 0, 0.9935]], "relaxed_in": "r²SCAN", "starting_structure": "a calculated one from the Materials Project"}, "values": {"formation_energy_with_its_atom_put_in_its_element_eV": null, "element_as": null, "change_of_net_moment_muB": null}, "ground_state": {"method": "r²SCAN", "program": "dft", "energy_above_hull_meV_per_atom": 74, "magnetic_order": "none"}, "notes_on_the_results": {"notes": ["Its energy isn't settled. The crystal itself has a lower form, into which the defect lets it relax. With the atom put back, the supercell of 99 atoms relaxes to 22 meV per atom under the crystal, or 2.14 eV in all. There Mo has moved furthest, by 0.35 Å, and to within 0.1 Å the space group is P-1. The electrons or holes that it frees crowd the bands of so small a supercell, which can make its energy far too high. In a supercell of 99 atoms that repeats every 11.1 Å, the calculation gave 10.08 eV for the vacancy, against bcc Mo (space group Im-3m). That is after 3.05 eV was taken off, by an estimate, for electrons or holes that crowd the bands. The vacancy is set against the supercell relaxed without it, which lies 2.14 eV under the undistorted crystal. A lone vacancy's energy in this crystal may be very different, so nothing here counts as a value. A learned potential (PET-OMat) finds the crystal itself ready to distort, as DFT does, so DFT started from the undistorted crystal. There was no general search for other minima, and one may be lower. Six further starting structures for DFT had a new bond or two between the vacancy's anions. One of those gave the lowest form. Its lead over the other forms may include the crystal's own gain.", "The remaining notes are on the crystal's structure and ground state.", "Another structure of this formula, one from the Materials Project in space group Cm, lies 48 meV per atom below the crystal.", "In r²SCAN, a gap as narrow as this crystal's is often half the real one, or less."]}, "run_times": {"this_property": ["The learned potential PET-OMat, relaxations of a supercell with a vacancy (98 atoms, 1 defect position): 5.0 min on 16 vCPUs (AMD EPYC).", "r²SCAN relaxation in a fixed cell, 10 runs (8 k-points): from 74 s (99 atoms, 11 steps) to 5.5 min (98 atoms, 35 steps) on 16 vCPUs (AMD EPYC), summing to 33 min.", "r²SCAN single point, 17 runs: from 51 s (98 atoms, 8 k-points, spin-polarised) to 3.0 min (98 atoms, 36 k-points) on 16 vCPUs, summing to 24 min.", "r²SCAN single point, 2 runs (11 atoms): 11 s (72 k-points) and 15 s (324 k-points) on 4 vCPUs (AMD EPYC).", "Together these used 17 vCPU-hours.", "Its runs, timed or not, include those on the perfect crystal, but not any shared ones behind its element's energy."]}}